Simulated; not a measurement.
{"formula": "LaMgRhGe2", "space_group": "I-4m2", "property": "Bader charges", "method": {"name": "r²SCAN, with Bader's analysis of the density", "program": "our DFT code", "known_error": "In our tests on over 100 crystals, our DFT code's and VASP's mean charges of an element differed by 0.01 e in the median, and by about 0.3 e at most, in perchlorates, where our DFT code's match a calculation with all the electrons."}, "notes": ["A Bader charge is not an oxidation state: in a salt it's usually smaller, and in an alloy it also counts how the atoms share the space.", "Our own script averages the atoms' charges, and gives any maximum of the density on a bond between two like atoms of a non-metal or metalloid to those atoms.", "Electrons between the atoms, as in an electride, count as an atom's unless the density has a maximum there."], "structure": {"cell": {"a": 4.207, "c": 11.185}, "sites": [["La", "2a", 0, 0, 0], ["Mg", "2c", 0, 0.5, 0.25], ["Rh", "2d", 0, 0.5, 0.75], ["Ge", "4e", 0, 0, 0.3859]], "relaxed_in": "r²SCAN", "starting_structure": "a calculated one from the Open Quantum Materials Database"}, "values": {"mean_charges_e": {"La": 1.49, "Mg": 1.58, "Rh": -1.01, "Ge": -1.04}, "mean_basin_volumes_Å3": {"La": 22.2, "Mg": 5.8, "Rh": 23.7, "Ge": 23.7}}, "ground_state": {"method": "r²SCAN", "program": "our DFT code", "energy_above_hull_meV_per_atom": 28, "magnetic_order": "none"}, "run_times": {"this_property": ["Our DFT code, r²SCAN single point with Bader charges (5 atoms, 864 k-points): 21 s on 4 vCPUs (AMD EPYC)."]}}